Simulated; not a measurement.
{"material": "amorphous Al₇₉Y₂₁ oxide", "family": "amorphous high-κ oxides", "design": {"base": "Al", "second": "Y", "second_percent": 21, "third": null, "third_percent": 0, "fourth": null, "fourth_percent": 0, "nitrogen": 0}, "nominal_atomic_percent": {"Al": 31.6, "O": 60.0, "Y": 8.4}, "method": "One cell of this glass, which learned potentials quenched from the melt and DFT then relaxed. One cell's values scatter about the glass's. Springs kept the hot anions from pairing. So fast a quench leaves more disorder than a real glass has, and the composition may really crystallise or unmix. VASP then calculated the cells in r²SCAN+rVV10 at one k-point, without spin. A learned potential proposes how the ions follow a strain or a field, and directions in which it slides are pinned. That can leave one cell's modulus a fifth too high. The moduli are Voigt's averages, an upper bound. Neighbours are counted within 1.32 times the cation's usual distance to its three nearest anions, and their means are over the cations. The mean bond length averages each kind of bond's median. The formation energy is from the elements' crystals and molecules, with no correction. The electrons' responses are plain r²SCAN's. The spectrum is of independent electrons on a finer mesh, with the empty bands raised by HSE06's shift. Tauc's line is fitted where α is 30,000 to 200,000 per cm, and no gap is given where it ends well below the cells' lowest transitions. The index is at 633 nm, from ε∞ in a finite field, with that spectrum's dispersion.", "check_against_measurements": {"summary": "Against measurements on dense films and bulk glasses of oxides and oxynitrides, this method's mean error, and its root-mean-square error in a change, were: density 1% low and 5% (45 cases); Young's modulus 18% low and 21% (29 cases); index 1% high and 3% (34 cases); dielectric constant κ 3% low and 37% (76 cases); Tauc gap 13% low and 23% (31 cases, and 1 with no value). Over amorphous materials of all sorts, they were 1% high and 2% for 50 bond lengths, and 1% high and 13% for 53 coordination numbers. No formation energy or thermal conductivity was compared.", "properties": {"density": {"bar": "met", "least_change_taken_as_resolved": "12%"}, "Young's modulus": {"bar": "missed, with an error in a change of 21% (23% among films), against a bar of 11% and 64% for predicting no change", "least_change_taken_as_resolved": "26%"}, "refractive index": {"bar": "missed, with an error in a change of 4.1% among films, against a bar of 3.5% and 19% for predicting no change", "least_change_taken_as_resolved": "7%"}, "dielectric constant κ": {"bar": "missed, with an error in a change of 37% (45% among films), against a bar of 15% and 90% for predicting no change", "least_change_taken_as_resolved": "57%"}, "Tauc gap": {"bar": "missed, with an error in a change of 23%, against a bar of 9% and 39% for predicting no change", "least_change_taken_as_resolved": "26%"}, "mean bond length": {"bar": "missed, with an error in a change of 2.7% among films, against a bar of 2% and 22% for predicting no change", "least_change_taken_as_resolved": "4%"}, "mean coordination number": {"bar": "missed, with an error in a change of 13% (15% among films), against a bar of 10% and 69% for predicting no change", "least_change_taken_as_resolved": "17%"}}}, "atoms_in_the_cell": {"Al": 31, "O": 60, "Y": 9}, "density_g_per_cm3": 3.59, "youngs_modulus_gpa": 138.298, "mean_coordination": 4.925, "mean_bond_length_angstrom": 1.944, "formation_energy_ev_per_atom": -3.349, "static_dielectric_constant": 9.764, "refractive_index": 1.734, "tauc_gap_ev": 5.76, "bulk_modulus_gpa": 108.476, "shear_modulus_gpa": 53.707, "electronic_dielectric_constant": 2.951, "hse06_gap_between_levels_at_gamma_ev": 5.376, "failures": [], "structure_from_the_learned_potential": {"cubic_cell_side_angstrom": 10.646, "positions_angstrom": {"Al": [[2.029, 2.655, 8.232], [8.964, 8.609, 8.36], [9.967, 0.8, 9.053], [0.335, 6.055, 3.046], [7.545, 8.603, 2.199], [9.775, 4.432, 5.761], [4.48, 9.492, 2.602], [5.847, 7.7, 4.632], [5.878, 9.308, 0.213], [1.367, 10.16, 0.441], [7.035, 1.253, 10.242], [5.621, 8.648, 7.755], [7.859, 2.09, 7.313], [9.933, 1.789, 4.27], [4.722, 6.29, 8.96], [1.923, 0.621, 2.857], [4.681, 2.037, 3.74], [5.674, 0.913, 6.606], [6.904, 4.639, 4.227], [10.468, 7.161, 5.85], [7.411, 2.56, 2.409], [3.182, 6.724, 3.608], [0.138, 8.61, 2.965], [8.911, 0.076, 1.024], [3.537, 0.267, 8.524], [10.537, 7.253, 0.265], [2.77, 1.569, 5.661], [3.158, 8.358, 10.226], [1.33, 3.293, 3.545], [5.056, 3.178, 8.884], [7.526, 6.907, 9.9]], "O": [[6.353, 8.647, 6.031], [8.102, 4.922, 5.425], [7.369, 7.963, 3.791], [7.306, 4.375, 2.53], [5.622, 2.32, 2.241], [5.962, 5.915, 10.106], [10.34, 8.599, 4.676], [10.354, 0.1, 0.005], [7.649, 10.149, 10.563], [3.623, 2.015, 8.971], [1.699, 4.287, 8.892], [10.59, 5.479, 7.022], [4.916, 10.309, 7.584], [6.162, 9.743, 2.131], [3.815, 5.814, 2.214], [4.526, 1.26, 5.371], [1.211, 7.814, 6.761], [5.399, 0.324, 10.216], [8.128, 1.69, 1.054], [2.366, 0.679, 7.226], [9.921, 10.027, 8.021], [7.367, 0.655, 6.354], [8.3, 2.026, 3.771], [1.936, 0.382, 4.672], [8.147, 5.611, 8.77], [7.221, 8.18, 8.51], [10.306, 5.873, 4.622], [0.125, 3.282, 4.868], [4.022, 8.897, 1.044], [10.054, 7.214, 2.008], [2.572, 9.978, 9.621], [3.833, 3.782, 0.281], [3.003, 2.813, 3.996], [4.341, 8.173, 3.822], [9.255, 7.773, 9.871], [4.495, 4.659, 8.102], [4.899, 8.424, 9.454], [3.857, 0.494, 2.878], [7.018, 7.765, 0.761], [9.025, 9.625, 2.414], [6.149, 2.845, 10.209], [5.852, 5.956, 4.89], [0.109, 5.574, 10.548], [1.144, 9.808, 2.246], [2.132, 1.032, 1.038], [9.016, 7.837, 6.708], [6.033, 2.451, 7.503], [2.97, 5.877, 5.197], [0.544, 1.801, 2.972], [0.424, 2.087, 8.726], [1.57, 7.321, 3.228], [1.347, 8.253, 0.161], [9.89, 0.48, 5.388], [9.083, 3.256, 7.011], [5.708, 3.368, 4.524], [3.06, 6.653, 9.523], [8.327, 1.549, 8.951], [2.586, 3.121, 6.586], [1.13, 4.626, 2.455], [5.066, 6.974, 7.38]], "Y": [[4.313, 4.353, 5.809], [7.31, 6.351, 6.898], [4.124, 1.656, 0.7], [10.002, 4.291, 8.867], [8.314, 9.627, 5.136], [2.204, 5.108, 0.433], [2.099, 5.949, 7.4], [0.85, 9.959, 6.274], [5.492, 4.779, 1.24]]}}, "structure_relaxed_by_dft": {"cubic_cell_side_angstrom": 10.63, "positions_angstrom": {"Al": [[2.02, 2.625, 8.199], [8.962, 8.572, 8.327], [9.944, 0.783, 9.031], [0.321, 6.034, 3.026], [7.539, 8.565, 2.211], [9.753, 4.422, 5.755], [4.465, 9.466, 2.609], [5.827, 7.691, 4.645], [5.859, 9.279, 0.238], [1.353, 10.162, 0.448], [7.017, 1.236, 10.235], [5.614, 8.662, 7.732], [7.825, 2.113, 7.325], [9.916, 1.776, 4.273], [4.702, 6.344, 8.932], [1.925, 0.627, 2.861], [4.676, 2.035, 3.726], [5.66, 0.95, 6.617], [6.897, 4.646, 4.216], [10.455, 7.125, 5.847], [7.401, 2.554, 2.414], [3.175, 6.688, 3.589], [0.14, 8.595, 2.97], [8.893, 0.068, 1.04], [3.541, 0.284, 8.531], [10.522, 7.259, 0.262], [2.763, 1.562, 5.651], [3.139, 8.352, 10.221], [1.318, 3.292, 3.543], [4.993, 3.254, 8.959], [7.529, 6.908, 9.887]], "O": [[6.344, 8.666, 6.023], [8.079, 4.918, 5.43], [7.355, 7.933, 3.803], [7.319, 4.371, 2.522], [5.613, 2.322, 2.228], [5.969, 5.908, 10.024], [10.339, 8.577, 4.682], [10.325, 0.106, 0.008], [7.616, 10.108, 10.584], [3.61, 2.023, 8.961], [1.704, 4.263, 8.867], [10.58, 5.476, 6.999], [4.909, 10.313, 7.587], [6.151, 9.699, 2.149], [3.817, 5.78, 2.187], [4.518, 1.28, 5.368], [1.23, 7.781, 6.747], [5.379, 0.315, 10.221], [8.104, 1.669, 1.068], [2.369, 0.692, 7.227], [9.907, 9.993, 7.999], [7.348, 0.683, 6.349], [8.283, 2.012, 3.778], [1.945, 0.368, 4.667], [8.175, 5.615, 8.771], [7.21, 8.174, 8.494], [10.282, 5.853, 4.602], [0.118, 3.271, 4.867], [4.02, 8.854, 1.053], [10.031, 7.205, 2.0], [2.575, 9.98, 9.627], [3.919, 3.83, 0.123], [2.993, 2.793, 3.951], [4.319, 8.141, 3.82], [9.24, 7.78, 9.861], [4.465, 4.701, 8.069], [4.89, 8.4, 9.441], [3.861, 0.488, 2.874], [6.997, 7.706, 0.786], [9.014, 9.6, 2.428], [6.163, 2.83, 10.207], [5.831, 5.945, 4.879], [0.138, 5.59, 10.515], [1.142, 9.797, 2.249], [2.13, 1.05, 1.047], [8.998, 7.788, 6.696], [5.998, 2.489, 7.523], [2.963, 5.831, 5.161], [0.537, 1.794, 2.975], [0.422, 2.062, 8.704], [1.567, 7.29, 3.202], [1.34, 8.264, 0.168], [9.892, 0.467, 5.384], [9.07, 3.256, 7.014], [5.712, 3.365, 4.497], [3.039, 6.66, 9.515], [8.3, 1.514, 8.94], [2.566, 3.117, 6.556], [1.118, 4.606, 2.428], [5.021, 7.008, 7.336]], "Y": [[4.323, 4.323, 5.81], [7.28, 6.32, 6.913], [4.12, 1.674, 0.691], [10.01, 4.291, 8.855], [8.303, 9.621, 5.138], [2.219, 5.096, 0.406], [2.124, 5.917, 7.373], [0.867, 9.926, 6.267], [5.534, 4.811, 1.21]]}}, "run_times": ["melt and quench on the learned potential PET-MAD-S 1.6, 6 runs (100 atoms): 3,110 to 4,288 s each on 4 vCPUs (AMD EPYC, Intel Xeon).", "r²SCAN+rVV10 relaxation in VASP, 6 runs (100 atoms): 208 to 643 s each on 16 vCPUs (AMD EPYC, Intel Xeon).", "r²SCAN response to a field in VASP, 4 runs (100 atoms): 832 to 1,912 s each on 16 vCPUs (AMD EPYC, Intel Xeon).", "r²SCAN+rVV10 force constants in VASP, 4 runs (100 atoms): 391 to 484 s each on 16 vCPUs (AMD EPYC, Intel Xeon).", "r²SCAN+rVV10 elastic constants in VASP, 6 runs (100 atoms): 559 to 1,022 s each on 16 vCPUs (AMD EPYC, Intel Xeon).", "HSE06 levels in VASP, 4 runs (100 atoms): 124 to 392 s each on 16 vCPUs (AMD EPYC, Intel Xeon).", "r²SCAN optical spectrum in VASP, 4 runs (100 atoms): 426 to 762 s each on 16 vCPUs (AMD EPYC)."]}